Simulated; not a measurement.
{"formula": "Na2ScNpS4", "space_group": "P2/m", "property": "magnetic ordering temperature, exchange couplings and magnons", "method": {"name": "r²SCAN linear response, with a classical Monte Carlo", "program": "The DFT code and UppASD 6.0.2", "known_error": "Our tests had too few crystals with such spins to give its error."}, "notes": ["These values belong to the calculated collinear order, which may well not be the real one, and another order would have others.", "The spins are turned slightly, with all the electrons free to relax, and the energy is mapped on E = −Σ J e·e over pairs of unit vectors, so a positive J favours parallel spins.", "The response is on a k-mesh of 150 points, with 92 empty bands and a smearing of 0.05 eV.", "The Curie–Weiss temperature is much rougher than an ordering temperature, and can have the wrong sign where couplings compete.", "With the same couplings, quantum spins S would have mean-field and Curie–Weiss temperatures (S + 1)/S times as large as these classical ones.", "The remaining notes are on the crystal's structure and ground state.", "A partly filled 5f shell has several states in r²SCAN, and a calculation can end in one that is up to 0.1 eV per atom above the lowest, with another gap and another ranking of the magnetic orders.", "The ground state's moments on neptunium are the spins alone, without the orbital moments that spin–orbit coupling brings. The real moments on neptunium, and their order, may be quite different, or they may vanish.", "r²SCAN puts the filled 5f levels of neptunium too high and the empty ones too low, so the real gap may be much wider than r²SCAN's.", "With spin–orbit coupling a gap in r²SCAN is usually too narrow, so it needn't be nearer the real one than the gap without.", "r²SCAN can choose the wrong magnetic order, or give one to a crystal that really has none."], "caution": "Some of these results are doubtful; see the notes after them.", "values": {"curie_temperature_K": null}, "structure": {"cell": {"a": 6.813, "b": 3.928, "c": 6.988, "beta": 108.93}, "sites": [["Na", "1a", 0, 0, 0], ["Na", "1e", 0.5, 0.5, 0], ["Sc", "1f", 0, 0.5, 0.5], ["Np", "1g", 0.5, 0, 0.5], ["S", "2m", 0.2254, 0, 0.7212], ["S", "2n", 0.2392, 0.5, 0.2711]], "relaxed_in": "r²SCAN", "starting_structure": "a calculated one from the Alexandria database"}, "ground_state": {"method": "r²SCAN", "program": "dft", "energy_above_hull_meV_per_atom": 25, "magnetic_order": "ferromagnetic", "kind_of_order_is_decided_in_this_method": false}, "notes_on_the_results": {"notes": ["Because of the f moments of Np, none of the figures below is given as a value.", "In this calculation it is an insulator, with a gap of 0.22 eV. That is judged on a k-mesh, between whose points so narrow a gap may close. Its spins are Np 3.99 μB, with what they induce around them. Spin–orbit coupling is left out, and the functional describes the f moments of Np badly, so what follows may be far from the truth.", "The chief couplings in meV, each with the first atom's number of such neighbours: Np–Np +3.92 (2 at 3.93 Å), −0.25 (2 at 7.86 Å), +0.07 (4 at 7.86 Å), +0.03 (4 at 8.02 Å), −0.03 (2 at 8.02 Å).", "All of one atom's couplings add up to: Np +7.56 meV. The model fades them out between 7 and 14 Å, and each sum is of the faded ones, though the chief couplings are given whole.", "In the model this order is stable against every small turn, so no spiral, canting or other order lies lower.", "In a classical Monte Carlo (UppASD) it orders at 6.1 K, against 29 K in mean field. In one direction its order has next to no stiffness, since its layers or chains are hardly coupled or since couplings cancel, and a lone layer or chain of such spins never quite orders. So the Monte Carlo's figure is only an estimate: the temperature at which the order spreads across the finite sample that was simulated, or across one of its layers. Whether and where the real crystal orders would depend on its anisotropy and on quantum fluctuations, which are left out. The Curie–Weiss temperature is +29 K for these classical spins.", "Magnons, by UppASD's linear spin-wave theory without anisotropy: their band is 8.3 meV wide, and the stiffness D of ħω = Dq² is 3.1 meV Å², the geometric mean of three principal values that run from 0.62 to 24. That is an exchange stiffness A of 0.03 pJ/m.", "In our tests this response put near neighbours' couplings up to about 4 meV too far in favour of the order that it started from. With couplings as weak as these, that can decide whether the order is stable, and raise its temperature and its magnons' energies and speeds.", "The remaining notes are on the crystal's structure and ground state.", "The magnetic order is undecided, since the states that were compared may fill their orbitals differently."]}, "run_times": {"this_property": ["r²SCAN single point (8 atoms, 96 k-points, spin-polarised, light settings): 39 s on 4 vCPUs (Intel Xeon).", "r²SCAN single point with exchange couplings (8 atoms, 150 k-points, spin-polarised): 2.6 min on 16 vCPUs (Intel Xeon).", "UppASD, classical Heisenberg Monte Carlo temperature scan with the model's ground state and spin waves (1 spin and 35 couplings per cell, supercells of some thousands of spins): 26 s on 16 vCPUs (AMD EPYC).", "Together these used 51 vCPU-minutes."]}}